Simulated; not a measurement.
{"formula": "NbSe2", "space_group": "P6_3/mmc", "property": "magnetic moments under pressure", "method": {"name": "r²SCAN+rVV10, from cells of slightly less and more volume with the shape and atoms relaxed, at 0 K", "program": "dft", "known_error": "In our tests of r²SCAN on three strongly magnetic metals, the net moment's fall with pressure was within 12% of the measured one in two of them, but three times too small in YFe₂, and in 29 crystals whose d ln m/d ln V was 1 or more, another meta-GGA found no magnetic order in half, and typically differed by a factor of two in the rest."}, "notes": ["Its molecules, chains or layers are only weakly bound to one another, so the modulus, and any slope per GPa, is rough.", "The remaining notes are on the crystal's structure and ground state.", "r²SCAN+rVV10 can give a metal moments that are too large, or that the real one lacks, and can choose the wrong order."], "caution": "The crystal's structure or ground state is in some doubt; see the notes after the results.", "structure": {"cell": {"a": 3.475, "c": 12.811}, "sites": [["Nb", "2b", 0, 0, 0.25], ["Se", "4f", "1/3", "2/3", 0.12]], "relaxed_in": "r²SCAN+rVV10", "starting_structure": "a measured one from the Crystallography Open Database"}, "values": {"log_moment_slope_with_log_volume": 0.8, "hydrostatic_bulk_modulus_GPa": 34.7}, "measured": ["Measured: bulk modulus 41 GPa."], "ground_state": {"method": "r²SCAN+rVV10", "program": "dft", "energy_above_hull_meV_per_atom": 0, "magnetic_order": "ferromagnetic", "kind_of_order_is_decided_in_this_method": false}, "notes_on_the_results": {"notes": ["With 2% less and more volume (steps of 0.02 in ln V), and the shape and atoms relaxed, in the same magnetic order, the pressure changes by +0.77 and −0.62 GPa, which is a bulk modulus of 34.7 GPa. Each 1% of volume changes a by 0.12% and c by 0.75%.", "The integral of the spin density's size, which is 0.32 μB per atom, changes by −1.66% when squeezed and by +1.56% when stretched, so d ln m/d ln V is 0.80. The net moment changes by −0.011 and +0.010 μB per formula unit.", "The remaining notes are on the crystal's structure and ground state.", "The magnetic order is undecided, since the lowest states are too close to rank with confidence.", "The gap depends on the order: in r²SCAN+rVV10 and on the same k-points, another state, with opposed spins and no net moment, has a gap of 0.22 eV."]}, "run_times": {"this_property": ["r²SCAN+rVV10 relaxation in a fixed cell, 5 runs (6 atoms, 784 k-points, spin-polarised): from 28 s (1 step) to 44 s (3 steps) on 16 vCPUs, summing to 3.1 min."]}}